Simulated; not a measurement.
{"formula": "Mg5In6Sn", "space_group": "Immm", "property": "plasma frequency and Fermi velocity", "method": {"name": "r²SCAN", "program": "The DFT code and BoltzTraP2 26.3.1", "known_error": "In our tests on 28 metals, its plasma frequencies missed the measured ones by 13% in the median and were mostly too high, most of all in the magnets Fe and FeSn, at 1.7 and 2.6 times the measured."}, "notes": ["BoltzTraP2 interpolated the bands from 6581 irreducible k-points. The sums over the Fermi surface are at 300 K, without spin–orbit coupling. The plasma frequency is Drude's, unscreened. All electrons are taken to have one mean free path λ, which isn't calculated. Correlations that make electrons heavier are left out."], "values": {"plasma_frequency_eV": 7.2, "rms_fermi_velocity_1e5_m_per_s": 11.0, "resistivity_times_mean_free_path_1e-16_ohm_m2": 11.0, "lowest_plasma_frequency_eV": 6.52, "highest_plasma_frequency_eV": 7.53, "resistivity_times_mean_free_path_along_best_axis_1e-16_ohm_m2": 10.1, "resistivity_times_mean_free_path_along_worst_axis_1e-16_ohm_m2": 13.2}, "structure": {"cell": {"a": 4.578, "b": 8.974, "c": 13.67}, "sites": [["Mg", "2a", 0, 0, 0], ["Mg", "4i", 0, 0, 0.3415], ["Mg", "4j", 0.5, 0, 0.1728], ["In", "4h", 0, 0.266, 0.5], ["In", "8l", 0, 0.2419, 0.17], ["Sn", "2d", 0.5, 0, 0.5]], "relaxed_in": "r²SCAN", "starting_structure": "a calculated one from the Alexandria database"}, "ground_state": {"method": "r²SCAN", "program": "dft", "energy_above_hull_meV_per_atom": 51, "magnetic_order": "none"}, "notes_on_the_results": {"notes": ["The plasma frequency is 7.53 eV along c, 7.51 along a and 6.52 along b, with a root mean square of 7.20. On their own k-mesh, these sums have 0.38 states per eV and atom at the Fermi level.", "The resistivity times λ is 10.1 × 10⁻¹⁶ Ω m² along a, 10.2 along c and 13.2 along b, with a harmonic mean of 11.0."]}, "run_times": {"this_property": ["r²SCAN single point with band energies, 15 runs (12 atoms, 144 k-points): from 10 s (bands at 54 k-points) to 78 s (bands at 1,645 k-points) on 16 vCPUs (AMD EPYC), summing to 9.7 min.", "BoltzTraP2, band interpolation and Boltzmann transport, 5 runs (12 atoms): from 10 s (7 bands, 54 irreducible k-points) to 37 s (8 bands, 2,349 irreducible k-points) on 4 vCPUs (Intel Xeon), summing to 94 s.", "BoltzTraP2, band interpolation and Boltzmann transport (12 atoms, 8 bands, 6,581 irreducible k-points): 2.4 min on 32 vCPUs (Intel Xeon).", "Together these used 4.0 vCPU-hours."]}}